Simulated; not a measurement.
{"material": "amorphous In₂Ti₂O₇ on Ge₇Sn", "family": "amorphous insulators on silicon, germanium and other cubic channels", "design": {"channel": "Ge7Sn", "host": "In", "guest": "Ti", "share": 0.5, "nitrogen": 0}, "what": "one periodic stack of amorphous In₂Ti₂O₇ and Ge₇Sn(001), with two interfaces", "formula": "In26Sn12Ti26Ge76O107", "method": "A stack is periodic, with two abrupt interfaces on Ge₇Sn(001), and has no native oxide, interlayer, hydrogen or fixed charge. The insulator has just enough extra anions to take the electrons of the faces' cut bonds. The channel is an unstrained, ordered cell of eight atoms, and not a random alloy. The insulator was melted and quenched between the faces by the learned potential PET-MAD, with every mass set to 25 u, under restraints that keep the channel whole, its back bonds free of anions, the anions apart and the film unpolarised. Then r²SCAN relaxed it for up to about eight steps at one k-point, with the channel's inner planes held, and lined up the two sides by the potentials at their atoms. The insulator's edges are medians over 6 cells of the glass alone, which PET-MAD quenched and r²SCAN relaxed. They are from PBE0 with 1/ε∞ of exact exchange, in one snapshot of PET-MAD's zero-point and 300 K vibrations. The channel's edges are HSE06's at r²SCAN's lattice, with the valence edge raised as spin–orbit coupling raises r²SCAN's. The code is our DFT code, but for the channel's lattice and spin–orbit shift and the glass's ε∞, which are VASP's.", "check_against_measurements": {"summary": "This method failed its check, against internal photoemission from one group on 12 channels and photoemission from seven groups on silicon. Between channels, a change in the insulator's conduction edge over the channel's valence edge was 0.68 eV off (root mean square), where 0.5 was allowed and predicting no change gives 0.70. A change of insulator was 0.69 eV off for electrons, against 0.64, and 0.87 for holes, against 0.92. Without silica, both were about twice as far off as predicting no change. Against internal photoemission, the conduction edges of insulators other than silica lay 0.5 eV too low on silicon, on average, and 0.5 eV too high on germanium. Barriers for holes were 0.7 eV too high on average, and Al₂O₃'s and HfO₂'s on silicon 0.9 to 2.3 eV too high. Nine of the alloy channels weren't compared, SiGe among them. The channel's gap, which the barrier for electrons subtracts, is unchecked, as are the density, the permittivity and the bonds.", "properties": {}}, "caveats": ["The potential feels no long-range field, and it sets where the ions near the interface end up, and so the interface's dipole. Melting eight pairs again in r²SCAN moved their mean barriers by up to 0.7 eV, and the standard errors leave that out.", "A stack has a gap if r²SCAN gives it over 0.3 eV at its one k-point. The others are averaged in, and the mean is unsound if they are the majority.", "By our own rule, a cell is partly crystallised if its cations' strongest Bragg peak is over half a perfect crystal's. Glassy ones have 0.15 to 0.4 of it, and some lie between.", "The hybrid's gaps of these glasses can miss those of real films by about 2 eV either way. Silica's is 9.9 eV against a measured 8.9 (Afanas'ev and Stesmans, 2000)."], "caution": "Some of these results are doubtful; see the notes after them.", "this_stack": {"electron_barrier_ev": 0.959, "hole_barrier_ev": 3.424, "r2scan_gap_at_one_k_point_ev": 0.493}, "mean_of_all_stacks": {"electron_barrier_ev": 0.97, "hole_barrier_ev": 3.413, "percent_with_a_gap": 90.0}, "partly_crystallised": false, "strongest_bragg_peak_of_the_cations": 0.198, "mean_atom_of_the_channel_faces": {"bonds_to_insulator_anions": 2.062, "bonds_to_insulator_cations": 0.0, "bonds_along_the_face": 0.0, "share_with_under_four_bonds": 0.0}, "largest_force_left_ev_angstrom": 0.066, "quench_ps": 14.4, "structure_from_learned_potential": {"lattice_angstrom": [[11.592, 0.0, 0.0], [0.0, 11.592, 0.0], [0.0, 0.0, 33.15]], "sites_fractional": [["Ge", 0.0355, 0.0009, 0.4431], ["Ge", 0.2105, 0.2347, 0.4415], ["Ge", 0.996, 0.483, 0.4361], ["Ge", 0.279, 0.7811, 0.4421], ["Ge", 0.4832, 0.9841, 0.4378], ["Ge", 0.7821, 0.2782, 0.4438], ["Ge", 0.5411, 0.5146, 0.4454], ["Ge", 0.723, 0.7445, 0.4478], ["Ge", 0.1184, 0.3669, 0.3913], ["Sn", 0.374, 0.139, 0.3967], ["Ge", 0.1411, 0.8784, 0.3943], ["Sn", 0.3791, 0.6157, 0.4005], ["Ge", 0.6395, 0.3819, 0.3971], ["Sn", 0.8765, 0.112, 0.4002], ["Ge", 0.6204, 0.8704, 0.3964], ["Sn", 0.8783, 0.6442, 0.3999], ["Ge", 0.9951, 0.2442, 0.3498], ["Ge", 0.2526, 0.0045, 0.3495], ["Ge", 0.0104, 0.76, 0.3515], ["Ge", 0.2468, 0.4943, 0.3516], ["Ge", 0.5111, 0.2622, 0.3521], ["Ge", 0.7436, 0.993, 0.3522], ["Ge", 0.5, 0.7479, 0.3514], ["Ge", 0.7563, 0.5058, 0.3517], ["Ge", 0.125, 0.125, 0.3074], ["Ge", 0.375, 0.375, 0.3074], ["Ge", 0.125, 0.625, 0.3074], ["Ge", 0.375, 0.875, 0.3074], ["Ge", 0.625, 0.125, 0.3074], ["Ge", 0.875, 0.375, 0.3074], ["Ge", 0.625, 0.625, 0.3074], ["Ge", 0.875, 0.875, 0.3074], ["Ge", 0.0041, 0.9959, 0.2652], ["Ge", 0.2459, 0.2541, 0.2652], ["Ge", 0.0041, 0.4959, 0.2652], ["Ge", 0.2459, 0.7541, 0.2652], ["Ge", 0.5041, 0.9959, 0.2652], ["Ge", 0.7459, 0.2541, 0.2652], ["Ge", 0.5041, 0.4959, 0.2652], ["Ge", 0.7459, 0.7541, 0.2652], ["Ge", 0.125, 0.375, 0.22], ["Sn", 0.375, 0.125, 0.22], ["Ge", 0.125, 0.875, 0.22], ["Sn", 0.375, 0.625, 0.22], ["Ge", 0.625, 0.375, 0.22], ["Sn", 0.875, 0.125, 0.22], ["Ge", 0.625, 0.875, 0.22], ["Sn", 0.875, 0.625, 0.22], ["Ge", 0.0041, 0.2541, 0.1748], ["Ge", 0.2459, 0.9959, 0.1748], ["Ge", 0.0041, 0.7541, 0.1748], ["Ge", 0.2459, 0.4959, 0.1748], ["Ge", 0.5041, 0.2541, 0.1748], ["Ge", 0.7459, 0.9959, 0.1748], ["Ge", 0.5041, 0.7541, 0.1748], ["Ge", 0.7459, 0.4959, 0.1748], ["Ge", 0.125, 0.125, 0.1326], ["Ge", 0.375, 0.375, 0.1326], ["Ge", 0.125, 0.625, 0.1326], ["Ge", 0.375, 0.875, 0.1326], ["Ge", 0.625, 0.125, 0.1326], ["Ge", 0.875, 0.375, 0.1326], ["Ge", 0.625, 0.625, 0.1326], ["Ge", 0.875, 0.875, 0.1326], ["Ge", 0.0022, 0.9973, 0.0893], ["Ge", 0.2431, 0.2624, 0.0887], ["Ge", 0.0039, 0.4961, 0.0888], ["Ge", 0.2543, 0.7503, 0.0905], ["Ge", 0.4969, 0.9999, 0.0878], ["Ge", 0.7488, 0.2573, 0.0879], ["Ge", 0.4992, 0.4974, 0.0873], ["Ge", 0.7411, 0.7615, 0.0904], ["Ge", 0.1036, 0.3592, 0.0417], ["Sn", 0.3722, 0.1354, 0.0407], ["Ge", 0.1306, 0.8732, 0.0494], ["Sn", 0.3737, 0.628, 0.0384], ["Ge", 0.6309, 0.3829, 0.0427], ["Sn", 0.8849, 0.1345, 0.04], ["Ge", 0.6195, 0.8768, 0.0438], ["Sn", 0.8724, 0.6361, 0.0459], ["Ge", 0.9767, 0.1964, 0.9698], ["Ge", 0.211, 0.0181, 0.0023], ["Ge", 0.0285, 0.7436, 0.0019], ["Ge", 0.2109, 0.5127, 0.9979], ["Ge", 0.5446, 0.2287, 0.9981], ["Ge", 0.7403, 0.9978, 0.9971], ["Ge", 0.5275, 0.742, 0.9926], ["Ge", 0.7295, 0.5297, 0.9978], ["O", 0.9078, 0.097, 0.5586], ["O", 0.8972, 0.5203, 0.8427], ["O", 0.9283, 0.1238, 0.7303], ["O", 0.1706, 0.6658, 0.7969], ["O", 0.2933, 0.3279, 0.8933], ["In", 0.8162, 0.5295, 0.6126], ["O", 0.6316, 0.6292, 0.4631], ["O", 0.4817, 0.4723, 0.6938], ["O", 0.5585, 0.2391, 0.6401], ["O", 0.6393, 0.593, 0.7259], ["O", 0.749, 0.876, 0.5989], ["O", 0.7715, 0.2431, 0.4957], ["Ti", 0.1922, 0.6552, 0.7042], ["Ti", 0.4212, 0.2352, 0.9068], ["O", 0.0387, 0.3221, 0.9481], ["O", 0.0099, 0.9323, 0.4889], ["In", 0.2564, 0.7889, 0.8343], ["O", 0.874, 0.15, 0.9324], ["O", 0.7759, 0.3254, 0.585], ["O", 0.0147, 0.3621, 0.7263], ["O", 0.759, 0.8107, 0.4937], ["O", 0.2026, 0.6407, 0.8736], ["Ti", 0.2886, 0.5121, 0.8938], ["O", 0.6299, 0.6339, 0.976], ["Ti", 0.5407, 0.6308, 0.5963], ["O", 0.2719, 0.3539, 0.6156], ["O", 0.265, 0.8845, 0.8868], ["O", 0.6509, 0.1221, 0.975], ["O", 0.8121, 0.6939, 0.6541], ["Ti", 0.7893, 0.2011, 0.5474], ["O", 0.1781, 0.8083, 0.728], ["O", 0.9063, 0.6646, 0.9269], ["O", 0.9006, 0.0239, 0.8085], ["O", 0.3528, 0.0996, 0.6257], ["O", 0.2138, 0.736, 0.4861], ["In", 0.7753, 0.7576, 0.5508], ["In", 0.6262, 0.1779, 0.819], ["O", 0.4797, 0.481, 0.5986], ["O", 0.8796, 0.9096, 0.656], ["O", 0.8139, 0.4461, 0.965], ["O", 0.8335, 0.5069, 0.712], ["O", 0.1694, 0.9315, 0.6437], ["Ti", 0.7105, 0.2685, 0.6334], ["In", 0.4426, 0.8237, 0.6742], ["Ti", 0.0343, 0.7664, 0.7755], ["O", 0.7276, 0.09, 0.8683], ["O", 0.9652, 0.8962, 0.7406], ["In", 0.1659, 0.2481, 0.7392], ["In", 0.9226, 0.0877, 0.8689], ["O", 0.4552, 0.6905, 0.5587], ["O", 0.4391, 0.5544, 0.8901], ["O", 0.4755, 0.493, 0.7768], ["O", 0.7689, 0.7889, 0.88], ["O", 0.4357, 0.9959, 0.5509], ["O", 0.7181, 0.8471, 0.7103], ["O", 0.1266, 0.1165, 0.4593], ["O", 0.6368, 0.5937, 0.8325], ["O", 0.3008, 0.5915, 0.7378], ["O", 0.9604, 0.918, 0.8921], ["In", 0.4687, 0.0971, 0.6732], ["Ti", 0.6807, 0.4541, 0.7015], ["O", 0.0955, 0.0889, 0.9722], ["O", 0.577, 0.731, 0.6416], ["In", 0.7782, 0.2212, 0.7452], ["O", 0.2162, 0.8596, 0.5658], ["Ti", 0.458, 0.3273, 0.7481], ["O", 0.9701, 0.8891, 0.5851], ["O", 0.5249, 0.287, 0.9482], ["O", 0.3879, 0.0924, 0.9228], ["Ti", 0.2509, 0.5011, 0.7862], ["In", 0.5008, 0.8349, 0.7854], ["O", 0.2583, 0.934, 0.9613], ["Ti", 0.07, 0.5774, 0.8419], ["O", 0.6266, 0.3356, 0.7328], ["O", 0.4254, 0.7086, 0.8224], ["O", 0.6816, 0.0835, 0.7664], ["O", 0.8836, 0.3895, 0.4513], ["O", 0.684, 0.6126, 0.5743], ["O", 0.772, 0.9055, 0.9561], ["O", 0.9073, 0.6642, 0.5817], ["O", 0.5783, 0.9581, 0.66], ["O", 0.4487, 0.2425, 0.5412], ["O", 0.1918, 0.6456, 0.5933], ["O", 0.0662, 0.5069, 0.4823], ["Ti", 0.8778, 0.0196, 0.6094], ["O", 0.4778, 0.8302, 0.9528], ["Ti", 0.2099, 0.7916, 0.623], ["In", 0.7991, 0.6868, 0.7186], ["In", 0.1386, 0.4843, 0.6144], ["O", 0.4746, 0.7483, 0.7313], ["O", 0.6616, 0.1188, 0.5534], ["In", 0.9645, 0.2322, 0.6786], ["O", 0.7667, 0.1221, 0.626], ["O", 0.0297, 0.6376, 0.7296], ["O", 0.0854, 0.6023, 0.9825], ["O", 0.7597, 0.2976, 0.8025], ["O", 0.0988, 0.1101, 0.8859], ["In", 0.425, 0.3651, 0.6466], ["Ti", 0.4863, 0.5693, 0.8363], ["O", 0.1503, 0.5191, 0.6784], ["O", 0.3855, 0.8827, 0.4597], ["O", 0.4074, 0.2451, 0.7018], ["O", 0.116, 0.9023, 0.7957], ["Ti", 0.0288, 0.0415, 0.7765], ["O", 0.1013, 0.1697, 0.7907], ["Ti", 0.3234, 0.9838, 0.587], ["O", 0.7429, 0.3543, 0.886], ["O", 0.1093, 0.4627, 0.8054], ["In", 0.1202, 0.9573, 0.9191], ["O", 0.7934, 0.2838, 0.6836], ["O", 0.2941, 0.71, 0.6662], ["Ti", 0.2583, 0.934, 0.7446], ["O", 0.6844, 0.4455, 0.6459], ["O", 0.9986, 0.0966, 0.6378], ["Ti", 0.3942, 0.9287, 0.9179], ["O", 0.3268, 0.4865, 0.8327], ["O", 0.1552, 0.0473, 0.729], ["Ti", 0.5199, 0.1127, 0.5295], ["In", 0.1131, 0.2868, 0.8885], ["In", 0.6998, 0.2125, 0.9188], ["O", 0.3786, 0.9662, 0.7094], ["O", 0.014, 0.8408, 0.9613], ["Ti", 0.6944, 0.8514, 0.6529], ["In", 0.6634, 0.9206, 0.8669], ["In", 0.7994, 0.6736, 0.8325], ["O", 0.2896, 0.3636, 0.7579], ["O", 0.269, 0.5001, 0.9489], ["In", 0.7871, 0.9325, 0.7635], ["O", 0.543, 0.0681, 0.4767], ["O", 0.9907, 0.7166, 0.8288], ["O", 0.5205, 0.4325, 0.488], ["O", 0.8506, 0.7427, 0.7751], ["O", 0.3423, 0.9113, 0.7919], ["Ti", 0.838, 0.3699, 0.845], ["O", 0.9637, 0.4606, 0.6433], ["O", 0.4934, 0.9262, 0.8761], ["In", 0.2822, 0.6949, 0.5405], ["O", 0.0863, 0.3923, 0.563], ["O", 0.952, 0.2703, 0.8563], ["O", 0.5332, 0.2218, 0.8707], ["In", 0.4351, 0.4158, 0.5409], ["O", 0.1923, 0.0853, 0.5694], ["In", 0.0402, 0.9547, 0.6855], ["Ti", 0.4739, 0.5853, 0.7325], ["In", 0.9692, 0.5008, 0.9386], ["O", 0.1423, 0.2425, 0.6765], ["Ti", 0.9341, 0.7722, 0.6243], ["Ti", 0.9953, 0.4951, 0.7005], ["Ti", 0.1567, 0.4249, 0.5166], ["In", 0.0741, 0.9761, 0.5433], ["O", 0.4813, 0.2274, 0.7853], ["O", 0.6604, 0.8688, 0.8057], ["O", 0.2864, 0.5098, 0.529], ["O", 0.0627, 0.7388, 0.6518], ["O", 0.0856, 0.4705, 0.8888], ["O", 0.3674, 0.8576, 0.6181], ["In", 0.1926, 0.1876, 0.6204], ["O", 0.2224, 0.3067, 0.4879], ["Ti", 0.8767, 0.815, 0.9242]]}, "structure_after_r2scan": {"lattice_angstrom": [[11.592, 0.0, 0.0], [0.0, 11.592, 0.0], [0.0, 0.0, 33.15]], "sites_fractional": [["Ge", 0.0348, 0.0051, 0.4407], ["Ge", 0.207, 0.2389, 0.4403], ["Ge", 0.9901, 0.4805, 0.4329], ["Ge", 0.2745, 0.7815, 0.443], ["Ge", 0.4803, 0.9828, 0.4358], ["Ge", 0.7817, 0.2811, 0.441], ["Ge", 0.5348, 0.5097, 0.4432], ["Ge", 0.7165, 0.7376, 0.4464], ["Ge", 0.1155, 0.3667, 0.39], ["Sn", 0.3724, 0.141, 0.3972], ["Ge", 0.1407, 0.8792, 0.3945], ["Sn", 0.3733, 0.6163, 0.4014], ["Ge", 0.6387, 0.3831, 0.3961], ["Sn", 0.8736, 0.1129, 0.3996], ["Ge", 0.6186, 0.869, 0.3963], ["Sn", 0.8748, 0.6433, 0.399], ["Ge", 0.994, 0.2431, 0.3487], ["Ge", 0.2523, 0.0049, 0.3493], ["Ge", 0.01, 0.7602, 0.351], ["Ge", 0.246, 0.494, 0.3508], ["Ge", 0.5107, 0.2613, 0.3513], ["Ge", 0.7425, 0.9913, 0.3514], ["Ge", 0.4977, 0.7461, 0.3513], ["Ge", 0.755, 0.5052, 0.3504], ["Ge", 0.125, 0.125, 0.3074], ["Ge", 0.375, 0.375, 0.3074], ["Ge", 0.125, 0.625, 0.3074], ["Ge", 0.375, 0.875, 0.3074], ["Ge", 0.625, 0.125, 0.3074], ["Ge", 0.875, 0.375, 0.3074], ["Ge", 0.625, 0.625, 0.3074], ["Ge", 0.875, 0.875, 0.3074], ["Ge", 0.0041, 0.9959, 0.2652], ["Ge", 0.2459, 0.2541, 0.2652], ["Ge", 0.0041, 0.4959, 0.2652], ["Ge", 0.2459, 0.7541, 0.2652], ["Ge", 0.5041, 0.9959, 0.2652], ["Ge", 0.7459, 0.2541, 0.2652], ["Ge", 0.5041, 0.4959, 0.2652], ["Ge", 0.7459, 0.7541, 0.2652], ["Ge", 0.125, 0.375, 0.22], ["Sn", 0.375, 0.125, 0.22], ["Ge", 0.125, 0.875, 0.22], ["Sn", 0.375, 0.625, 0.22], ["Ge", 0.625, 0.375, 0.22], ["Sn", 0.875, 0.125, 0.22], ["Ge", 0.625, 0.875, 0.22], ["Sn", 0.875, 0.625, 0.22], ["Ge", 0.0041, 0.2541, 0.1748], ["Ge", 0.2459, 0.9959, 0.1748], ["Ge", 0.0041, 0.7541, 0.1748], ["Ge", 0.2459, 0.4959, 0.1748], ["Ge", 0.5041, 0.2541, 0.1748], ["Ge", 0.7459, 0.9959, 0.1748], ["Ge", 0.5041, 0.7541, 0.1748], ["Ge", 0.7459, 0.4959, 0.1748], ["Ge", 0.125, 0.125, 0.1326], ["Ge", 0.375, 0.375, 0.1326], ["Ge", 0.125, 0.625, 0.1326], ["Ge", 0.375, 0.875, 0.1326], ["Ge", 0.625, 0.125, 0.1326], ["Ge", 0.875, 0.375, 0.1326], ["Ge", 0.625, 0.625, 0.1326], ["Ge", 0.875, 0.875, 0.1326], ["Ge", 0.0026, 0.9945, 0.0903], ["Ge", 0.2425, 0.2627, 0.0885], ["Ge", 0.0057, 0.4935, 0.0892], ["Ge", 0.2562, 0.748, 0.0908], ["Ge", 0.4968, 0.997, 0.088], ["Ge", 0.7486, 0.2543, 0.0879], ["Ge", 0.4983, 0.4943, 0.0872], ["Ge", 0.7413, 0.7596, 0.091], ["Ge", 0.0959, 0.3497, 0.0423], ["Sn", 0.3649, 0.1272, 0.0403], ["Ge", 0.1257, 0.8648, 0.0505], ["Sn", 0.3679, 0.6198, 0.0375], ["Ge", 0.6262, 0.3738, 0.0423], ["Sn", 0.8769, 0.1206, 0.0406], ["Ge", 0.6141, 0.8675, 0.0444], ["Sn", 0.866, 0.6262, 0.047], ["Ge", 0.9696, 0.1806, 0.972], ["Ge", 0.205, 0.0045, 0.0028], ["Ge", 0.0221, 0.7314, 0.0043], ["Ge", 0.2038, 0.5001, 0.0001], ["Ge", 0.5381, 0.2171, 0.998], ["Ge", 0.7339, 0.9816, 0.9974], ["Ge", 0.5252, 0.7312, 0.9944], ["Ge", 0.7262, 0.5186, 0.9984], ["O", 0.8876, 0.0872, 0.5549], ["O", 0.8843, 0.4946, 0.8428], ["O", 0.9193, 0.1184, 0.7216], ["O", 0.1558, 0.6403, 0.7986], ["O", 0.2817, 0.3063, 0.8948], ["In", 0.8082, 0.497, 0.6063], ["O", 0.6257, 0.6225, 0.4621], ["O", 0.4672, 0.4567, 0.6921], ["O", 0.5414, 0.2263, 0.6376], ["O", 0.6242, 0.5717, 0.7265], ["O", 0.7353, 0.8462, 0.5989], ["O", 0.7572, 0.2397, 0.4924], ["Ti", 0.1793, 0.6433, 0.7063], ["Ti", 0.4123, 0.2144, 0.9064], ["O", 0.0312, 0.304, 0.9486], ["O", 0.0021, 0.9339, 0.4858], ["In", 0.2422, 0.7679, 0.8361], ["O", 0.8659, 0.1339, 0.9343], ["O", 0.7711, 0.3184, 0.5834], ["O", 0.0003, 0.355, 0.7273], ["O", 0.756, 0.797, 0.4936], ["O", 0.1902, 0.6183, 0.8742], ["Ti", 0.2743, 0.4888, 0.8949], ["O", 0.6302, 0.6268, 0.9768], ["Ti", 0.53, 0.6087, 0.5981], ["O", 0.2432, 0.3398, 0.6187], ["O", 0.2521, 0.862, 0.8889], ["O", 0.6437, 0.1081, 0.977], ["O", 0.7966, 0.6919, 0.6563], ["Ti", 0.7757, 0.1967, 0.5435], ["O", 0.1625, 0.7863, 0.7351], ["O", 0.909, 0.6458, 0.9225], ["O", 0.886, 0.0049, 0.8111], ["O", 0.3374, 0.0924, 0.6251], ["O", 0.2124, 0.7486, 0.4893], ["In", 0.7566, 0.7328, 0.5492], ["In", 0.6176, 0.1563, 0.8187], ["O", 0.4578, 0.4626, 0.597], ["O", 0.8628, 0.9102, 0.655], ["O", 0.8087, 0.4372, 0.964], ["O", 0.8175, 0.4937, 0.7087], ["O", 0.1381, 0.924, 0.6517], ["Ti", 0.6927, 0.2523, 0.6299], ["In", 0.4344, 0.8073, 0.6735], ["Ti", 0.0187, 0.7426, 0.7776], ["O", 0.7122, 0.0686, 0.8709], ["O", 0.9551, 0.8867, 0.7465], ["In", 0.1353, 0.2269, 0.7437], ["In", 0.9067, 0.0675, 0.8719], ["O", 0.447, 0.6817, 0.5629], ["O", 0.4263, 0.5308, 0.8899], ["O", 0.4592, 0.4708, 0.776], ["O", 0.7553, 0.7661, 0.8816], ["O", 0.4249, 0.9848, 0.5502], ["O", 0.7055, 0.8346, 0.7121], ["O", 0.1256, 0.1192, 0.4583], ["O", 0.6219, 0.5731, 0.832], ["O", 0.2853, 0.5677, 0.7373], ["O", 0.9483, 0.8968, 0.8928], ["In", 0.4571, 0.0812, 0.6713], ["Ti", 0.6639, 0.4349, 0.6984], ["O", 0.089, 0.073, 0.9723], ["O", 0.5632, 0.7108, 0.6429], ["In", 0.7641, 0.2001, 0.7414], ["O", 0.1974, 0.8557, 0.5689], ["Ti", 0.4434, 0.3062, 0.7475], ["O", 0.9559, 0.8837, 0.585], ["O", 0.5206, 0.2678, 0.9466], ["O", 0.3816, 0.072, 0.924], ["Ti", 0.2381, 0.4758, 0.7862], ["In", 0.4878, 0.814, 0.7878], ["O", 0.2497, 0.9157, 0.9625], ["Ti", 0.0597, 0.5519, 0.8422], ["O", 0.6121, 0.3182, 0.7311], ["O", 0.4087, 0.6851, 0.8225], ["O", 0.673, 0.0641, 0.7658], ["O", 0.891, 0.3808, 0.4543], ["O", 0.6696, 0.5877, 0.573], ["O", 0.7595, 0.8919, 0.9546], ["O", 0.8909, 0.647, 0.583], ["O", 0.5664, 0.9421, 0.6592], ["O", 0.425, 0.2328, 0.5381], ["O", 0.1852, 0.6438, 0.5961], ["O", 0.0658, 0.5201, 0.4773], ["Ti", 0.8713, 0.0168, 0.6072], ["O", 0.4751, 0.8188, 0.9537], ["Ti", 0.1868, 0.7924, 0.6261], ["In", 0.7778, 0.6709, 0.7199], ["In", 0.1249, 0.4806, 0.6129], ["O", 0.4585, 0.7299, 0.7324], ["O", 0.6426, 0.128, 0.5539], ["In", 0.9496, 0.2465, 0.6729], ["O", 0.749, 0.1083, 0.6241], ["O", 0.014, 0.623, 0.732], ["O", 0.0795, 0.5916, 0.9838], ["O", 0.7524, 0.273, 0.8001], ["O", 0.0864, 0.0858, 0.8858], ["In", 0.4043, 0.3479, 0.6451], ["Ti", 0.4711, 0.5461, 0.8365], ["O", 0.1282, 0.5139, 0.6772], ["O", 0.3853, 0.8808, 0.4582], ["O", 0.3979, 0.2291, 0.7001], ["O", 0.0988, 0.8721, 0.8059], ["Ti", 0.0275, 0.0066, 0.7862], ["O", 0.0836, 0.1472, 0.7964], ["Ti", 0.3104, 0.9783, 0.5856], ["O", 0.7224, 0.3289, 0.8831], ["O", 0.0961, 0.4367, 0.8051], ["In", 0.1087, 0.9368, 0.9209], ["O", 0.7701, 0.2736, 0.6807], ["O", 0.2741, 0.7086, 0.6694], ["Ti", 0.2534, 0.9134, 0.7431], ["O", 0.668, 0.4351, 0.6429], ["O", 0.9827, 0.1075, 0.6312], ["Ti", 0.383, 0.9084, 0.9192], ["O", 0.313, 0.4621, 0.8329], ["O", 0.1432, 0.0242, 0.7371], ["Ti", 0.504, 0.1062, 0.5282], ["In", 0.1023, 0.262, 0.889], ["In", 0.6924, 0.1941, 0.9207], ["O", 0.3677, 0.9505, 0.7077], ["O", 0.0009, 0.8241, 0.9628], ["Ti", 0.6864, 0.8366, 0.6529], ["In", 0.6471, 0.8984, 0.8719], ["In", 0.7861, 0.6484, 0.8349], ["O", 0.2722, 0.3371, 0.7583], ["O", 0.2568, 0.483, 0.9499], ["In", 0.7727, 0.9114, 0.7671], ["O", 0.5374, 0.063, 0.4769], ["O", 0.9747, 0.6883, 0.8296], ["O", 0.511, 0.4255, 0.4857], ["O", 0.835, 0.7232, 0.7767], ["O", 0.3278, 0.8909, 0.7916], ["Ti", 0.8247, 0.3453, 0.8441], ["O", 0.9503, 0.4287, 0.6433], ["O", 0.4751, 0.9024, 0.8751], ["In", 0.2749, 0.6946, 0.5432], ["O", 0.0652, 0.4103, 0.5592], ["O", 0.9374, 0.2489, 0.8586], ["O", 0.5132, 0.1996, 0.8675], ["In", 0.4182, 0.4071, 0.5365], ["O", 0.1773, 0.0755, 0.5697], ["In", 0.0067, 0.9738, 0.6909], ["Ti", 0.4605, 0.5663, 0.7322], ["In", 0.9687, 0.4845, 0.94], ["O", 0.1247, 0.2091, 0.6814], ["Ti", 0.9134, 0.763, 0.624], ["Ti", 0.9795, 0.4865, 0.7015], ["Ti", 0.1445, 0.4345, 0.5135], ["In", 0.0607, 0.9661, 0.5412], ["O", 0.4732, 0.2048, 0.7832], ["O", 0.6443, 0.8544, 0.8091], ["O", 0.2756, 0.5131, 0.5288], ["O", 0.041, 0.7251, 0.65], ["O", 0.0794, 0.446, 0.8884], ["O", 0.3446, 0.8568, 0.6209], ["In", 0.1726, 0.1702, 0.6231], ["O", 0.2144, 0.315, 0.4867], ["Ti", 0.8674, 0.7936, 0.9244]]}, "definitions": "The barrier for holes is the channel's valence edge less the insulator's, and that for electrons is the insulator's conduction edge less the channel's. By our own rule, the glass's valence edge passes over one filled level for every 20 anions, which in oxides usually puts it 0.2 to 0.7 eV under the highest, and with nitrogen can put it further. Its conduction edge passes over up to as many empty levels that are spread over fewer than ten atoms.", "notes_on_the_results": {"caveats": ["The channel has next to no gap in this calculation, and any that the real one has would lower the barrier for electrons."]}, "run_times": ["r²SCAN and HSE06 on the channel's crystal in our DFT code (8 atoms): 55 s on 16 vCPUs (Intel Xeon).", "melt, quench and vibrations of the glass with PET-MAD, 6 runs (110 atoms): 2,303 to 4,123 s each on 4 vCPUs (AMD EPYC).", "r²SCAN relaxation of the glass in our DFT code, 6 runs (110 atoms): 194 to 642 s each on 16 vCPUs (AMD EPYC).", "levels of the glass in our DFT code, once with HSE06 and twice with dielectric-dependent PBE0, 6 runs (110 atoms): 297 to 494 s each on 16 vCPUs (AMD EPYC).", "melt and quench of the insulator on the channel with PET-MAD, 10 runs (247 atoms): 1,132 to 3,773 s each on 16 vCPUs (AMD EPYC).", "r²SCAN relaxation of the stack in our DFT code, 10 runs (247 atoms): 368 to 1,317 s each on 16 vCPUs (AMD EPYC, Intel Xeon)."]}